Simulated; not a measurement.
{"step": "HCOOH* → HCO* + OH*", "face": "Mo(321)", "about": "Part of a network of reactions for the thermal atomic layer deposition of Mo on itself. The slab was cut from the crystal at rev-vdW-DF2's lattice (a = 3.149 Å), and is 8.2 Å thick, with its lowest 45% of atoms held. It has narrow (110) terraces, between close-packed steps. In rev-vdW-DF2's tests of this slab with Cl, CO and an adatom, a finer k-mesh than the energies' moved an energy of adsorption by up to 0.02 eV (0.9%), a wider cell (where the site was the same) by 0.010 eV (0.5%), and more held layers by 0.007 eV (0.4%), where the percentages are of those energies' mean size.", "method": "Plane-wave PAW DFT in our DFT code. rev-vdW-DF2 made the structures and vibrations, from starts that learned potentials proposed, and r²SCAN+rVV10, optB88-vdW and RPBE are single points on those structures. optB88-vdW is close kin to rev-vdW-DF2, so their agreement shows little, and RPBE has no dispersion, so it binds large fragments too weakly. A star marks what is adsorbed. Each fragment is alone in its cell on a clean face, where a film that grows is crowded and rough. Energies are electronic, with no zero-point energy unless they say so. The slab is Mo66, with its lowest 30 atoms held, in a cell of 1.11 nm² by 25 Å, with a dipole correction. Its k-mesh is 2×2 shifted for structures and 3×3 for energies, which are extrapolated from a Gaussian smearing of 0.2 eV. Each energy had a search for lower electronic states. rev-vdW-DF2's also tested for a magnet, and the other methods have spin only where it found one. Wavenumbers are with the slab held still, so by the reduced mass the stretch of a bond to one of its atoms is too low, by up to about half where that atom is much the lighter. Reactants and products are each at their lowest found, and apart, from runs that aren't among those timed here. Free molecules and solids were relaxed in rev-vdW-DF2 too, in cells and meshes of their own, and each method has one cutoff for them and the slab. Atoms count as bonded within 1.22 times the sum of their covalent radii plus 0.1 Å, and hollows of different stacking aren't told apart.", "search": "The learned potential PET-MAD began 18 scans and 40 guesses with the bonds half made, and refined the lowest, which it also tried at 24 other places. Another learned potential climbed from 32 copies of the lowest tops. DFT tried 3 of the lowest paths, and a lower one may exist. Moves between sites and conformers are taken to be faster than the step. One calculator jumped between all these structures, which is the likely cause of any warning on its trajectory's energy.", "known_errors": ["Against 15 barriers of small molecules on Ru, Rh, Ir and NiAl, derived from measurements (three are those of functionals that match molecular beams, one of them RPBE), the mean absolute error was 0.41 eV (46% of the mean size) in rev-vdW-DF2, 0.50 (55%) in r²SCAN+rVV10, 0.35 (39%) in optB88-vdW and 0.16 (18%) in RPBE. On average rev-vdW-DF2 put the 7 from the gas 0.56 eV (77%) too low, the 5 splittings on the surface 0.29 eV (31%) too low and the 3 recombinations 0.28 eV (22%) too high. In rev-vdW-DF2, 29 differences between them of over 0.2 eV (0.87 on average) were 58% off, and 86% had the right sign. So rev-vdW-DF2 missed our pass mark (0.2 eV and 25%, with differences under 50% off and 85% right in sign). RPBE met it. Trends between faces are barely tested. No measured case had a halogen, a precursor or a large ligand, or was on Mo or a silicide.", "A random 162 steps were searched again on PET-MAD alone, about three times as hard and from another seed. In rev-vdW-DF2 its top was over 0.1 eV lower (about 14% of a typical barrier) in 24, and that much higher in 11. Only 10 of the lower ones were converged saddles that lead to the products, and those were at most 0.5 eV lower.", "As a test of the program alone, VASP made r²SCAN+rVV10 single points on the same structures for 1099 steps of smaller fragments without spin. Its barriers differed from our DFT code's by a mean 0.004 eV (0.6% of their mean size), and by at most 0.03."], "outcome": "The top is a saddle that was converged on DFT's forces, with a negative curvature along its mode. DFT relaxations from its two sides gave the structures before and after it. Those could stop at 0.05 eV/Å, so either may be a shelf and no true minimum.", "top_above_the_reactants_eV": {"rev-vdW-DF2": 0.24, "r²SCAN+rVV10": 0.25, "optB88-vdW": 0.22, "RPBE": 0.52, "range": "0.30 eV, 98% of their mean size (0.03 eV without RPBE)"}, "top_above_the_free_molecule_eV": {"rev-vdW-DF2": -1.52, "r²SCAN+rVV10": -1.8, "optB88-vdW": -1.54, "RPBE": -0.54, "range": "1.26 eV, 93% of their mean size (0.28 eV without RPBE)", "signs": "agree"}, "reaction_energy_eV": {"rev-vdW-DF2": -1.83, "r²SCAN+rVV10": -1.98, "optB88-vdW": -1.85, "RPBE": -1.63, "range": "0.35 eV, 19% of their mean size (0.15 eV without RPBE)", "signs": "agree"}, "rates": {"about": "By transition-state theory, at kT/h over the highest in free energy of the top and the two sides, with no tunnelling, diffusion or count of equivalent paths. Where two fragments meet, a constant is per site, and is to be multiplied by both coverages. The adsorbate's atoms vibrate harmonically on a rigid slab, with imaginary modes and those under 50 cm⁻¹ raised to that, which understates the entropy of what is loosely bound.", "°C": [200, 300, 400], "forward": {"rev-vdW-DF2_zero_point_change_to_the_top_eV": -0.07, "rev-vdW-DF2_prefactor_over_the_top_at_300_°C_per_s": "4.3e+12", "log10_rate_constant_per_s": {"rev-vdW-DF2": [10.8, 11.1, 11.4], "r²SCAN+rVV10": [10.7, 11.0, 11.3], "optB88-vdW": [11.0, 11.3, 11.6], "RPBE": [7.7, 8.6, 9.3], "range": [3.3, 2.7, 2.3], "range_without_RPBE": [0.3, 0.3, 0.3]}}, "backward": {"rev-vdW-DF2_zero_point_change_to_the_top_eV": 0.02, "rev-vdW-DF2_prefactor_over_the_top_at_300_°C_per_s": "6.0e+12", "log10_rate_constant_per_s": {"rev-vdW-DF2": [-9.5, -5.6, -2.9], "r²SCAN+rVV10": [-11.2, -7.0, -4.1], "optB88-vdW": [-9.5, -5.6, -2.9], "RPBE": [-10.4, -6.4, -3.5], "range": [1.7, 1.4, 1.2], "range_without_RPBE": [1.7, 1.4, 1.2]}}, "from_the_gas": {"about": "Of an ideal gas that is trapped at every collision, and then either leaves or takes this step, on 15 sites a nm².", "collisions_per_site_and_s_at_10_Pa": [12000.0, 11000.0, 10000.0], "log10_chance_per_collision": {"rev-vdW-DF2": [0.0, 0.0, 0.0], "r²SCAN+rVV10": [0.0, 0.0, 0.0], "optB88-vdW": [0.0, 0.0, 0.0], "RPBE": [0.0, -0.1, -0.4], "range": [0.0, 0.1, 0.4], "range_without_RPBE": [0.0, 0.0, 0.0]}}}, "in_rev-vdW-DF2": {"apart": {"HCOOH*": "O to 1 Mo (×2); C to 2 Mo", "HCO*": "C to 3 Mo; O to 2 Mo", "OH*": "O to 2 Mo"}, "along_the_path": {"before": {"eV_against_the_top_on_the_structures_mesh": -0.16, "parting_C2–O4_Å": 1.51, "bonded": "O to 2 Mo; C to 1 Mo; O to 1 Mo"}, "top": {"eV_against_the_top_on_the_structures_mesh": 0.0, "parting_C2–O4_Å": 1.73, "bonded": "O to 2 Mo (×2); C to 2 Mo"}, "after": {"eV_against_the_top_on_the_structures_mesh": -1.24, "parting_C2–O4_Å": 2.74, "bonded": "O to 2 Mo; C to 3 Mo; O to 3 Mo"}}, "at_the_top": {"bonds_to_the_slab_Å": {"O1–Mo(s)": [2.22, 2.22], "C2–Mo(s)": [2.17, 2.5], "O4–Mo(s)": [2.24, 2.43]}, "own_bonds_Å": {"O1–C2": 1.34, "C2–H3": 1.1, "C2–O4": 1.73, "O4–H5": 0.99}, "bader_charge_e": -1.07, "bader_charges_e": {"O1": -1.13, "C2": 0.49, "H3": 0.06, "O4": -1.04, "H5": 0.55}, "work_function_eV": {"clean": 4.45, "with_it": 4.31}, "d_band_centre_of_the_bonded_atoms_when_clean_eV": -0.18, "largest_move_of_a_slab_atom_Å": 0.13, "wavenumbers_cm-1": "285i 121 163 192 321 349 449 484 520 901 1025 1097 1222 2945 3429", "structure_Å": "O1 0.00 0.00 1.64; C2 -1.16 -0.64 1.39; H3 -1.82 -0.70 2.27; O4 -0.79 -2.31 1.17; H5 -1.57 -2.89 1.38; Mo(s) 1.41 -0.56 0.01; Mo(s) -0.65 1.43 0.07; Mo(s) -1.68 -1.02 -0.68; Mo(s) 0.33 -2.96 -0.66"}}, "notes": ["No barrier was sought between the gas and its adsorbed state."], "run_times": ["a search for a fragment's poses with the learned potential PET-MAD (71 atoms): 361 s on 16 vCPUs (Intel Xeon).", "a search for a step's saddles with the learned potential PET-MAD (71 atoms): 529 s on 16 vCPUs (AMD EPYC).", "rev-vdW-DF2 search for a saddle and its ends in our DFT code, with the learned potential PET-MAD choosing the steps (71 atoms): 4,947 s on 16 vCPUs (Intel Xeon).", "rev-vdW-DF2 relaxation of a slab in our DFT code (66 atoms): 29 s on 16 vCPUs (AMD EPYC).", "rev-vdW-DF2 single point on a slab in our DFT code, with a search for lower electronic states, 3 runs (66 to 71 atoms): 16 to 449 s each on 16 vCPUs (AMD EPYC).", "r²SCAN+rVV10 single point on a slab in our DFT code, with a search for lower electronic states, 2 runs (66 to 71 atoms): 117 to 169 s each on 16 vCPUs (AMD EPYC).", "optB88-vdW single point on a slab in our DFT code, with a search for lower electronic states, 2 runs (66 to 71 atoms): 36 to 53 s each on 16 vCPUs (AMD EPYC).", "RPBE single point on a slab in our DFT code, with a search for lower electronic states, 2 runs (66 to 71 atoms): 34 to 38 s each on 16 vCPUs (AMD EPYC).", "searches for saddles and their ends with a learned potential, and not DFT (71 atoms): 7 s on one shared H100.", "rev-vdW-DF2 force constants of an adsorbate by finite differences in our DFT code (71 atoms): 376 s on 16 vCPUs (AMD EPYC)."]}